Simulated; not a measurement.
{"formula": "Hf5TaRh4", "space_group": "P4/mmm", "property": "electric field gradients and quadrupole couplings", "method": {"name": "r²SCAN", "program": "dft", "known_error": "In our tests on 74 crystals, 83 quadrupole couplings of various elements lay typically 10% from the measured ones, and within 25% four times in five, though small ones can be far off."}, "notes": ["The gradients are for atoms at rest. Vzz is the tensor's principal value of largest size. A coupling is the size of eQVzz/h, for the isotope's tabulated quadrupole moment Q (Stone, IAEA, INDC(NDS)-0833, 2021). A site's number counts its element's sites in the structure's order.", "Spin–orbit coupling is left out, which can move the gradients at and beside Hf and Ta. In our tests it moved some heavy elements' by next to nothing, and Bi's in Bi₂Se₃ by over half."], "caution": "Some of these results are doubtful; see the notes after them.", "structure": {"cell": {"a": 3.295, "c": 16.325}, "sites": [["Hf", "1a", 0, 0, 0], ["Hf", "2g", 0, 0, 0.1942], ["Hf", "2g", 0, 0, 0.3901], ["Ta", "1d", 0.5, 0.5, 0.5], ["Rh", "2h", 0.5, 0.5, 0.0962], ["Rh", "2h", 0.5, 0.5, 0.2866]], "relaxed_in": "r²SCAN", "starting_structure": "a calculated one from the Alexandria database"}, "values": {"sites": {"Hf1": {"Vzz_1e21_V_per_m2": 5.85, "asymmetry": 0.0, "Vzz_axis": "along c", "isotope": "177Hf", "quadrupole_coupling_size_MHz": 477, "highest_NQR_line_MHz": 102}, "Hf2": {"Vzz_1e21_V_per_m2": 5.85, "asymmetry": 0.0, "Vzz_axis": "along c", "isotope": "177Hf", "quadrupole_coupling_size_MHz": 477, "highest_NQR_line_MHz": 102}, "Hf3": {"Vzz_1e21_V_per_m2": 1.25, "asymmetry": 0.0, "Vzz_axis": "along c (towards a neighbouring Hf)", "isotope": "177Hf", "quadrupole_coupling_size_MHz": 102, "highest_NQR_line_MHz": 21.8}, "Ta": {"Vzz_1e21_V_per_m2": 29.6, "asymmetry": 0.0, "isotope": "181Ta", "quadrupole_coupling_size_MHz": 2268, "highest_NQR_line_MHz": 486}, "Rh1": {"Vzz_1e21_V_per_m2": -1.82, "asymmetry": 0.0}, "Rh2": {"Vzz_1e21_V_per_m2": -4.76, "asymmetry": 0.0}}}, "ground_state": {"method": "r²SCAN", "program": "dft", "energy_above_hull_meV_per_atom": 46, "magnetic_order": "none"}, "notes_on_the_results": {"notes": ["At Ta, Rh1 and Rh2, a coarser mesh of k-points may change the gradient by up to a quarter, or by 0.04 × 10²¹ V/m² where it is small."]}, "run_times": {"this_property": ["r²SCAN single point with electric field gradients (10 atoms, 2,352 k-points): 18 s on 16 vCPUs (AMD EPYC).", "r²SCAN single point with electric field gradients (10 atoms, 1,024 k-points): 2.2 min on 4 vCPUs (Intel Xeon).", "Together these used 14 vCPU-minutes."]}}